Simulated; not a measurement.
{"formula": "Sc2In", "space_group": "P-62m", "property": "optical response and colour of a metal", "method": {"name": "r²SCAN", "program": "dft", "known_error": "In our tests on 21 metals, its reflectance near 633 nm missed the measured one by 4 percentage points in the median, but by 19 to 28 in copper, TiN and AuAl₂, and in an earlier test by 38 in VN."}, "notes": ["The spectrum is that of independent particles, without local fields or spin–orbit coupling. The free electrons' damping isn't calculated, but taken as 0.1 eV. The transitions between bands are smeared by 0.1 eV, and their lifetimes, which would smooth peaks and dips, are left out.", "A reflectance is a flat surface's at normal incidence, and the colour is that of its mirror reflection in daylight. They and ε are means over polarisations. The film is free-standing and has that mean ε, and the sunlight is AM1.5G. The sphere is far smaller than the wavelength, and a value for a range is a mean over photon energy.", "These are the figures of the magnetic order that is given, and can change much with that order. The plasma energy and colour can be far off if the moments are false.", "The lowest plasmon is taken as the first energy at which ε₁ rises through zero with an ε₂ under 2, or under 5 if that zero is sharp. The strongest peak of energy loss can lie far higher. Over 8 eV ε₁ often grazes zero, so the plasmon can be many eV wide, and another zero could have counted. Its energy hasn't been tested against measurement.", "The remaining notes are on the crystal's structure and ground state.", "r²SCAN can give a metal moments that are too large, or that the real one lacks, and can choose the wrong order."], "caution": "The crystal's structure or ground state is in some doubt; see the notes after the results.", "values": {"unscreened_plasma_energy_of_free_electrons_eV": 2.94, "least_unscreened_plasma_energy_over_polarisations_eV": 1.45, "polarisation_of_plasmon_and_onset": "along c", "lowest_plasmon_eV": 13.01, "interband_onset_eV": null, "reflectance_percent": {"450 nm": 45, "550 nm": 49, "633 nm": 54, "650 nm": 55}, "permittivity_at_633_nm": {"ε1": -2.1, "ε2": 15}, "interband_ε2": {"0.5 eV": 33, "0.75 eV": 18, "1 eV": 22, "1.25 eV": 24, "1.5 eV": 26, "2 eV": 14, "3 eV": 9.1, "5 eV": 5.8}, "plasmonic_quality_−ε1/ε2_at_633_nm": 0.14, "colour_CIELAB": {"L*": 75, "a*": 4, "b*": 5, "C*": 6}, "sunlight_absorbed_by_an_opaque_piece_percent": 46, "daylight_through_a_10_nm_film_percent": 33, "width_of_hyperbolic_range_eV": 0.1, "absorption_of_a_small_sphere_in_water_um2_per_um3": {"400 to 700 nm": 21, "700 to 1350 nm": 5.4}, "mean_interband_ε2_from_800_to_2500_nm": 23}, "structure": {"cell": {"a": 8.343, "c": 3.529}, "sites": [["Sc", "3f", 0.3821, 0, 0], ["Sc", "3g", 0.7153, 0, 0.5], ["In", "1a", 0, 0, 0], ["In", "2d", "1/3", "2/3", 0.5]], "relaxed_in": "r²SCAN", "starting_structure": "a calculated one from the Alexandria database"}, "ground_state": {"method": "r²SCAN", "program": "dft", "energy_above_hull_meV_per_atom": 58, "magnetic_order": "ferromagnetic"}, "notes_on_the_results": {"notes": ["The free electrons' plasma energy is 2.94 eV (1.4 across c and 4.7 along c). The plasmon is given for light polarised along c, where the crystal conducts best. That polarisation's ε₁ first rises through zero at 2.43 eV, but with an ε₂ of 6.3 that is too damped to count as a plasmon. The lowest zero that is sharp, or has little loss, is the plasmon at 13.01 eV.", "Up to 8 eV, the mean ε₂ of the transitions between bands has local peaks of 26 at 1.4 eV and 8.9 at 5.9 eV. For light polarised along c, the ε₂ of the transitions between bands is already over 1 at 0.3 eV, the lowest energy that is looked at, so no onset is given. A clear window, in which it stays under 1 just above the plasmon, is looked for only where the plasmon lies under 5 eV.", "At 633 nm, by axis, ε is 0.31 + 17i across c and −7.0 + 10i along c. Depending on the polarisation, it reflects 51% across c and 61% along c, a contrast of 9 points by the unrounded values.", "The absorption of a small sphere of it in water has no strong, clear peak between 0.5 and 5 eV, but rises to 61 μm² per μm³ by 5 eV. The sphere's plasmon needs ε₁ near −3.5 and a small ε₂.", "From 0.82 eV to 0.92 eV the crystal is hyperbolic: ε₁ is negative for one polarisation and positive for another, and in both larger in size than ε₂. The loss matters least at 0.88 eV, where ε is 21 + 20i across c and −23 + 19i along c. Its lower end is set by the positive ε₁, and just beyond it ε is 19 + 19i across c. Its upper end is set by the negative ε₁, and just beyond it ε is −18 + 18i along c.", "The remaining notes are on the crystal's structure and ground state.", "The crystal lies 58 meV per atom above another structure of this formula, one from the Materials Project in space group P6_3/mmc."]}, "run_times": {"this_property": ["r²SCAN single point with independent-particle optics (9 atoms, 504 k-points, 148 bands, k·p interpolation between the k-points, spin-polarised): 6.6 min on 4 vCPUs (Intel Xeon)."]}}